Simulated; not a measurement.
{"formula": "Cu2GaS3", "space_group": "Cc", "property": "electric field gradients and quadrupole couplings", "method": {"name": "r²SCAN", "program": "dft", "known_error": "In our tests on 74 crystals, 83 quadrupole couplings of various elements lay typically 10% from the measured ones, and within 25% four times in five, though small ones can be far off."}, "notes": ["The gradients are for atoms at rest. Vzz is the tensor's principal value of largest size. A coupling is the size of eQVzz/h, for the isotope's tabulated quadrupole moment Q (Stone, IAEA, INDC(NDS)-0833, 2021). A site's number counts its element's sites in the structure's order."], "caution": "Some of these results are doubtful; see the notes after them.", "structure": {"cell": {"a": 6.464, "b": 11.183, "c": 6.404, "beta": 109.46}, "sites": [["Cu", "4a", 0, 0.0832, 0], ["Cu", "4a", 0.0108, 0.2489, 0.5015], ["Ga", "4a", 0.0152, 0.4138, 0.0103], ["S", "4a", 0.3803, 0.0837, 0.127], ["S", "4a", 0.3818, 0.2517, 0.6279], ["S", "4a", 0.3872, 0.416, 0.1275]], "relaxed_in": "r²SCAN", "starting_structure": "a calculated one from the Alexandria database"}, "values": {"sites": {"Cu1": {"Vzz_1e21_V_per_m2": -1.17, "asymmetry": 0.56, "Vzz_axis": "at 63° to its shortest bond (to S)", "isotope": "63Cu", "quadrupole_coupling_size_MHz": 6.23, "highest_NQR_line_MHz": 3.27}, "Cu2": {"Vzz_1e21_V_per_m2": 1.06, "asymmetry": 0.51, "Vzz_axis": "at 12° to its shortest bond (to S)", "isotope": "63Cu", "quadrupole_coupling_size_MHz": 5.66, "highest_NQR_line_MHz": 2.95}, "Ga": {"Vzz_1e21_V_per_m2": -2.66, "asymmetry": 0.82, "isotope": "69Ga", "quadrupole_coupling_size_MHz": 11.0, "highest_NQR_line_MHz": 6.09}, "S1": {"Vzz_1e21_V_per_m2": -6.19, "asymmetry": 0.78, "isotope": "33S", "quadrupole_coupling_size_MHz": 10.4, "highest_NQR_line_MHz": 5.69}, "S2": {"Vzz_1e21_V_per_m2": 5.28, "asymmetry": 0.24, "isotope": "33S", "quadrupole_coupling_size_MHz": 8.86, "highest_NQR_line_MHz": 4.47}, "S3": {"Vzz_1e21_V_per_m2": 5.22, "asymmetry": 0.35, "isotope": "33S", "quadrupole_coupling_size_MHz": 8.76, "highest_NQR_line_MHz": 4.47}}}, "ground_state": {"method": "r²SCAN", "program": "dft", "energy_above_hull_meV_per_atom": 0, "magnetic_order": "none"}, "notes_on_the_results": {"notes": ["At Cu1, a coarser mesh of k-points changes the gradient by 9%.", "At Cu2, a coarser mesh of k-points changes the gradient by 15%.", "By Löwdin's projections, Cu1's d orbitals hold 9.67 electrons, and dxy + dx²−y² − (dxz + dyz)/2 − dz² is −0.06, with z along the axis of Vzz; Cu2's d orbitals hold 9.67 electrons, and dxy + dx²−y² − (dxz + dyz)/2 − dz² is +0.03, with z along the axis of Vzz. These counts move charge from anions to cations, so they compare only between sites with like neighbours, and to about 0.03 electron. A positive imbalance makes Vzz more positive, but uneven p orbitals, which aren't counted, often outweigh it.", "At Ga, S1, S2 and S3, a coarser mesh of k-points may change the gradient by up to a quarter, or by 0.04 × 10²¹ V/m² where it is small.", "Where the asymmetry is near 1, Vzz's sign and axis say little."]}, "run_times": {"this_property": ["r²SCAN single point with electric field gradients, 2 runs (12 atoms): 24 s (8×8×8 k-mesh) and 45 s (10×10×10 k-mesh) on 16 vCPUs (AMD EPYC).", "r²SCAN single point (12 atoms, 8×8×8 k-mesh): 34 s on 16 vCPUs (AMD EPYC).", "Together these used 27 vCPU-minutes."]}}